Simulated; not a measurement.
{"film": "amorphous In₂O₃", "defect": "one added H", "series": "Added H atoms in amorphous In₂O₃, from site to site", "method": "Plane-wave PAW DFT in our DFT code, at the one k-point (¼, ¼, ¼) and at the film's own fixed lattice. r²SCAN found the structures, with the middle of a smooth cutoff at 330 eV in the searches and then at 540 eV. HSE06, DD-PBE0 and HISS are single points at those structures, at 510 eV. DD-PBE0 has 1/ε∞ = 0.243 of exact exchange, by the film's calculated ε∞, and HISS is a double range-separated hybrid. An even number of electrons was relaxed without spin, and then tested for a lower magnetic state in r²SCAN, but in the hybrids only at saddles with a narrow gap. \"HSE06, relaxed\" is no single point, but has each structure converged again in HSE06. At each charge DFT relaxed starting structures about the site, and for a full shell that stayed there a learned potential proposed more. The lowest form at the site was taken, which needn't be the lowest in the cell. Where hops were searched, it then settled, step by step, into any lower minimum that it reaches with its electrons kept, either over less than 0.2 eV or, if that minimum is no hop away, by a way no higher than its lowest hop. Values are for the settled form unless they say otherwise. H was searched throughout one sphere, of radius 3.5 Å about an O, so its forms lie at different places. At +1 it's a hydroxyl. At −1 it was searched as H⁻ on metal, and separately as a hydroxyl beside two electrons that metals trap within 4.2 Å of the H, and a level takes the lower of those in each method unless it says otherwise. That second search mostly began by drawing two metals together as the O between them made way. It had no learned potential, hops or settling, so how fast its form arises is unknown, and charge 0 wasn't started from it. A hop moves an O or H by over 1.5 Å to another site, or changes what an H is bonded to. It keeps any trapped electrons at every minimum and saddle on its way, and in r²SCAN has a barrier back of at least 0.15 eV. Its barrier is r²SCAN's highest saddle over the start, with no zero-point energy or correction for images. Where it has several, those within 0.1 eV of that one were tested too, and some lower ones, as where its prefactor is large. Its rate adds the waiting time over any of them that lengthens the wait by a quarter or more in some method. An untested one may still be the slowest. A rate is along that one way, and counts no time in any minimum but the start. A hop's end may fall further. A single hop may be undone, so these aren't the activation energies of diffusion. Climbing-image nudged elastic bands (NEBs) ran towards the likeliest neighbouring minima. A saddle was sought at each hump, and any that converged was relaxed down both sides, until saddles, or NEBs with no hump, joined the two ends, or a few rounds had run. The lowest hops found are given, with each sort of end in turn. Rates are from harmonic transition-state theory with quantum modes and no thermal expansion, times Skodje and Truhlar's tunnelling factor for a parabolic barrier. A prefactor is one saddle's rate divided by exp(−barrier/kT), so it includes the zero-point energy, which the barrier leaves out. Every method's rate has r²SCAN's prefactor, in which any other mode within 15 cm⁻¹ of zero counts as 15. The modes are the whole cell's, at the lower cutoff. Structures and charges are r²SCAN's. In, Ga and Zn count as bonded to O within 2.65, 2.35 and 2.5 Å, and to H within 2.45, 2.2 and 2.25. A bond to O is broken or made if it passes that by 0.15 Å on both sides. Coordinates are in Å from the O, the vacant site, the H or the middle of two H.", "film's_making": "The film is modelled by 7 cubic, periodic and stoichiometric cells of 180 atoms, with no surface and no hydrogen of their own. A learned potential cooled each from a melt, at 30 K/ps from 1,900 to 700 K, at no pressure. Most compositions were cooled more slowly, but those like this one then tend to crystallise. 5 more of this film's cells were dropped for beginning to crystallise. r²SCAN relaxed the cells to zero pressure, though a cube keeps a shear stress of about 1 GPa, and aged them: it put a vacancy (neutral, and +2) or a proton at each O, or a hydride beside each metal atom, relaxed, undid that and relaxed again, and kept any form that was over 0.04 eV lower with no O–O or metal–metal bond. A wider search can still find lower ones. A sputtered or ALD film isn't made so, and its structure may differ.", "known_errors": "At 34 sites r²SCAN's search was repeated with twice the effort and another seed. Of their 50 lowest barriers, 37 stayed within 0.05 eV. The rest moved by a median of 24%, and three several-fold, mostly as the defect began in another form. At the full cutoff and with opposite finite differences, 12 hops' r²SCAN prefactors moved by 0.08 of a decade (root mean square; 20%), but the harmonic approximation itself wasn't tested. Converged again in cells eight times as large, in r²SCAN at the lower cutoff, 61 barriers moved by 0.10 eV (root mean square; 12% of their mean), and most where the defect rearranges the film widely. Nine more had saddles whose filled level lay over r²SCAN's conduction edge or within 0.3 eV of it, and at least four of those ionised. Even with their electrons kept at the defect, the nine fell by 25% on average (17% in HSE06 at those structures), and two by over 75%. At the same structures, 31 r²SCAN barriers differed in VASP by 0.05 eV (root mean square; 6%). Against the RPA at the same structures, 36 barriers of defects with H were on average 12% lower in r²SCAN, and 7 to 8% in HSE06 and DD-PBE0, while HISS's scattered by 12%. For 24 of bare vacancies, the root mean square difference was 5% in HSE06 and DD-PBE0, 10% in r²SCAN and 14% in HISS. ", "lab_check": "We found no measurement of single hops in a film, or of H⁻'s, so only H⁺'s long-range diffusion was tested. For H⁺ in crystalline In₂O₃, HSE06's diffusivity at 450 °C was 6 times the measured one, within our bar of 30 times, but its activation energy was 44% (0.21 eV) too high, which misses our bar of 25%. In amorphous InGaZnO₄, HSE06's diffusivity (a geometric mean of eight cells) was off from four measured ones by a factor of 12 (from the logarithms' root mean square), within the bar of 30, being about 12 times too low at 100 °C and 19 times too high at 400. Its activation energy was 54% (0.44 eV) over the slope through those four, which misses the bar of 25%, and the other methods' were 46 to 68% over. The search was widened after the first comparison, in which HSE06 had a factor of 14 and 61%. The four are from one study, by way of a later paper's figure, of films rich in H whose ratio we took to be 1:1:1, and don't lie on one line: deuterium's slope up to 200 °C is 0.89 eV, and H's from 300 °C is 1.29. In crystalline ZnO, where we set no bar as measured slopes disagree, HSE06's diffusivity at 300 °C was about 85 times two measured ones, which traps may lower. Models of films' anneals and transistors' drift that were built on like calculations have missed their tests against measurements.", "cell": {"atoms": "In72 O108", "side_Å": 13.45, "film's_density_g/cm³": 6.77}, "site": "cell 6, site 176, an O that was chosen at random, apart from its cell's others", "charges": [{"charge": "+1", "start": {"hydrogen_is": "a hydroxyl", "hydrogen": [{"nearest_O_Å": 0.973, "next_O_Å": 2.02, "between_those_O_Å": 2.81, "nearest_O's_metals": "In at 2.10 Å (6 O), In at 2.27 Å (6 O), In at 2.48 Å (7 O)", "Bader_charge_e": 0.57}]}, "search": "30 relaxations at neighbouring places, 44 NEBs and 46 saddles", "hops": [{"hop": "the proton moves to another O", "saddles_on_the_way": 1, "H_moves_Å": [2.13], "film's_change": {"furthest_move": "O by 0.38 Å"}, "saddle": {"its_unstable_mode_moves_most": "H", "hydrogen": [{"nearest_O_Å": 1.192, "next_O_Å": 1.26, "between_those_O_Å": 2.44, "nearest_O's_metals": "In at 2.07 Å (6 O), In at 2.25 Å (6 O), In at 2.49 Å (7 O)", "Bader_charge_e": 0.59}], "atoms_within_3.5_Å_of_the_moving_H_xyz": "H 0.00 0.00 0.00; O 0.64 -0.94 -0.35; O -0.76 1.00 0.12; In 0.55 1.07 -1.82; In 0.29 -1.83 1.48; In -2.52 -0.05 -0.55; O 1.92 1.80 -0.38; O -1.30 -0.16 -2.38; O -2.01 -1.59 1.02; In -1.41 1.26 2.17; O -0.05 -0.17 2.87; O 2.43 -0.95 1.98; In 2.46 -1.76 -1.39; O 1.53 -0.55 -2.92; In -0.30 -1.92 -2.77", "imaginary_wavenumber_cm⁻¹": 908}, "end": {"hydrogen_is": "a hydroxyl", "hydrogen": [{"nearest_O_Å": 0.981, "next_O_Å": 1.86, "between_those_O_Å": 2.81, "nearest_O's_metals": "In at 2.17 Å (6 O), In at 2.23 Å (6 O), In at 2.38 Å (6 O)", "Bader_charge_e": 0.58}]}, "end_over_the_start_eV": {"r²SCAN": 0.08, "HSE06": 0.15, "DD-PBE0": 0.14, "HISS": 0.2}, "barrier_eV": {"r²SCAN": 0.44, "HSE06": 0.49, "DD-PBE0": 0.49, "HISS": 0.58}, "barrier's_range_across_methods": {"eV": 0.14, "percent_of_their_mean": 28}, "zero-point_change_eV": -0.13, "rates": {"100 °C": {"prefactor_THz": 370.0, "log10_of_the_rate_per_second": {"r²SCAN": 8.6, "HSE06": 8.0, "DD-PBE0": 8.0, "HISS": 6.8}, "range_in_decades": 1.9, "H's_rate_over_D's": 4.9}, "250 °C": {"prefactor_THz": 99.0, "log10_of_the_rate_per_second": {"r²SCAN": 9.8, "HSE06": 9.3, "DD-PBE0": 9.3, "HISS": 8.4}, "range_in_decades": 1.3, "H's_rate_over_D's": 3.1}, "400 °C": {"prefactor_THz": 51.0, "log10_of_the_rate_per_second": {"r²SCAN": 10.4, "HSE06": 10.1, "DD-PBE0": 10.1, "HISS": 9.4}, "range_in_decades": 1.0, "H's_rate_over_D's": 2.4}}}, {"hop": "the proton moves to another O", "saddles_on_the_way": 1, "H_moves_Å": [1.29], "film's_change": {"furthest_move": "O by 0.60 Å", "move_over_0.5_Å": "3 O", "bonds_broken": "1 In–O", "bonds_made": "1 In–O"}, "saddle": {"its_unstable_mode_moves_most": "H", "hydrogen": [{"nearest_O_Å": 1.156, "next_O_Å": 1.31, "between_those_O_Å": 2.4, "nearest_O's_metals": "In at 2.16 Å (7 O), In at 2.17 Å (6 O), In at 2.19 Å (6 O)", "Bader_charge_e": 0.6}], "atoms_within_3.5_Å_of_the_moving_H_xyz": "H 0.00 0.00 0.00; O 0.41 1.07 -0.15; O -0.40 -1.18 -0.39; In -0.84 0.65 -1.86; In 2.23 0.31 0.80; O -2.41 1.10 -0.08; O 1.25 -1.30 1.96; In -1.06 -2.14 1.31; In 1.21 -2.13 -1.49; In 0.08 2.82 1.10; O -1.31 -0.48 2.71; O 2.79 -0.91 -0.88; O 1.32 1.45 2.41; O 0.18 -0.95 -3.04", "imaginary_wavenumber_cm⁻¹": 792}, "end": {"hydrogen_is": "a hydroxyl", "hydrogen": [{"nearest_O_Å": 0.975, "next_O_Å": 2.1, "between_those_O_Å": 2.68, "nearest_O's_metals": "In at 2.18 Å (6 O), In at 2.18 Å (7 O), In at 2.23 Å (6 O)", "Bader_charge_e": 0.59}]}, "end_over_the_start_eV": {"r²SCAN": 0.21, "HSE06": 0.3, "DD-PBE0": 0.3, "HISS": 0.41}, "barrier_eV": {"r²SCAN": 0.44, "HSE06": 0.47, "DD-PBE0": 0.47, "HISS": 0.55}, "barrier's_range_across_methods": {"eV": 0.11, "percent_of_their_mean": 22}, "zero-point_change_eV": -0.12, "rates": {"100 °C": {"prefactor_THz": 450.0, "log10_of_the_rate_per_second": {"r²SCAN": 8.7, "HSE06": 8.3, "DD-PBE0": 8.3, "HISS": 7.3}, "range_in_decades": 1.4, "H's_rate_over_D's": 4.1}, "250 °C": {"prefactor_THz": 140.0, "log10_of_the_rate_per_second": {"r²SCAN": 9.9, "HSE06": 9.6, "DD-PBE0": 9.6, "HISS": 8.9}, "range_in_decades": 1.0, "H's_rate_over_D's": 2.8}, "400 °C": {"prefactor_THz": 80.0, "log10_of_the_rate_per_second": {"r²SCAN": 10.6, "HSE06": 10.4, "DD-PBE0": 10.4, "HISS": 9.8}, "range_in_decades": 0.8, "H's_rate_over_D's": 2.3}}, "notes": ["At the end, relaxing in HSE06 led to another structure, with a move of 0.5 Å, so that has no value."]}, {"hop": "the proton moves to another O", "saddles_on_the_way": 2, "H_moves_Å": [2.98], "film's_change": {"furthest_move": "In by 0.47 Å", "bonds_broken": "1 In–O"}, "saddle": {"its_unstable_mode_moves_most": "H", "hydrogen": [{"nearest_O_Å": 1.189, "next_O_Å": 1.3, "between_those_O_Å": 2.45, "nearest_O's_metals": "In at 2.11 Å (6 O), In at 2.33 Å (6 O), In at 2.40 Å (7 O), In at 2.64 Å (6 O)", "Bader_charge_e": 0.59}], "atoms_within_3.5_Å_of_the_moving_H_xyz": "H 0.00 0.00 0.00; O 1.13 0.24 -0.29; O -1.08 -0.17 0.71; In 1.24 -0.49 1.69; In -1.99 1.40 -0.49; O -0.70 1.17 -2.26; O -0.99 -1.92 -1.55; In 0.34 -0.58 -2.68; O -0.49 2.81 0.15; O 1.08 -2.58 0.93; In 1.08 2.32 -1.47; In -2.46 -1.75 0.09; O 0.62 1.18 2.94; O 1.81 -1.97 -2.03; In 3.11 -0.47 -1.30; In -0.76 2.58 2.23", "imaginary_wavenumber_cm⁻¹": 1049}, "end": {"hydrogen_is": "a hydroxyl", "hydrogen": [{"nearest_O_Å": 0.976, "next_O_Å": 2.1, "between_those_O_Å": 2.81, "nearest_O's_metals": "In at 2.23 Å (6 O), In at 2.26 Å (6 O), In at 2.56 Å (6 O)", "Bader_charge_e": 0.58}]}, "end_over_the_start_eV": {"r²SCAN": 0.1, "HSE06": 0.11, "DD-PBE0": 0.11, "HISS": 0.13}, "barrier_eV": {"r²SCAN": 0.52, "HSE06": 0.56, "DD-PBE0": 0.56, "HISS": 0.64}, "barrier's_range_across_methods": {"eV": 0.12, "percent_of_their_mean": 20}, "zero-point_change_eV": -0.13, "other_saddles_that_slow_it": [{"over_r²SCAN's_highest_eV": {"r²SCAN": -0.15, "HSE06": -0.17, "DD-PBE0": -0.17, "HISS": -0.23}, "imaginary_wavenumber_cm⁻¹": 440, "zero-point_change_eV": -0.04, "prefactor_THz": {"100 °C": 50.0, "250 °C": 43.0, "400 °C": 41.0}}], "rates": {"100 °C": {"prefactor_THz": 1200.0, "log10_of_the_rate_per_second": {"r²SCAN": 7.9, "HSE06": 7.5, "DD-PBE0": 7.4, "HISS": 6.4}, "range_in_decades": 1.5, "H's_rate_over_D's": 4.7}, "250 °C": {"prefactor_THz": 280.0, "log10_of_the_rate_per_second": {"r²SCAN": 9.3, "HSE06": 9.0, "DD-PBE0": 9.0, "HISS": 8.3}, "range_in_decades": 1.0, "H's_rate_over_D's": 2.9}, "400 °C": {"prefactor_THz": 140.0, "log10_of_the_rate_per_second": {"r²SCAN": 10.1, "HSE06": 9.9, "DD-PBE0": 9.9, "HISS": 9.3}, "range_in_decades": 0.8, "H's_rate_over_D's": 2.3}}, "notes": ["Its rates, and H's over D's (in r²SCAN), count the other saddle given too, while the barrier and the prefactor beside them are those of r²SCAN's highest alone. A height over it is from single points at both saddles, as the search left them, with spin tested only at a narrow gap."]}], "notes": ["It also shifts to and from a neighbouring place, over less than 0.2 eV and with too low a barrier back to count as a hop.", "At the start, relaxing in HSE06 led to another structure, with a move of 0.8 Å, so that has no value."]}], "note_on_the_runs": "A run of rough relaxations has up to four, with the time of all and the steps of the longest.", "run_times": ["rough r²SCAN relaxations of a search, in our DFT code, 9 runs (181 atoms): 196 to 501 s each on 8 vCPUs (AMD EPYC).", "rough r²SCAN bands, with their saddles and descents, in our DFT code, 44 runs (181 atoms): 169 to 1,778 s each on 8 vCPUs (AMD EPYC, Intel Xeon).", "r²SCAN saddle search and single point, in our DFT code, 3 runs (181 atoms): 358 to 385 s each on 8 vCPUs (AMD EPYC).", "single points in HSE06, DD-PBE0, HISS, with the search for lower states, in our DFT code, 6 runs (181 atoms): 44 to 56 s each on one H200.", "HSE06 saddle search and single point, in our DFT code, 3 runs (181 atoms): 29 to 38 s each on one H200.", "r²SCAN relaxation and single point, in our DFT code, 3 runs (181 atoms): 311 to 360 s each on 8 vCPUs (AMD EPYC).", "HSE06 relaxation and single point, in our DFT code, 3 runs (181 atoms): 27 to 29 s each on one H200.", "the whole cell's rough r²SCAN force constants, by finite differences, in our DFT code, 4 runs (181 atoms): 238 to 261 s each on one H200.", "the whole cell's rough r²SCAN force constants, by finite differences, in our DFT code (181 atoms): 257 s on one H100.", "single points in r²SCAN, HSE06, DD-PBE0, HISS, with the search for lower states, in our DFT code, 2 runs (181 atoms): 40 to 49 s each on one H100."]}